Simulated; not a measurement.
{"formula": "Cs2NaLi3As2", "space_group": "Pm", "property": "refractive index and optical absorption", "method": {"name": "r²SCAN+rVV10 by independent particles, moved to HSE06's gap, without excitons, local fields, phonons or spin–orbit coupling", "program": "dft", "known_error": "In our tests on 54 crystals with direct gaps over 1.2 eV, it missed the refractive index measured below the gap by 3% on average, while Abbe numbers were about a quarter too high, and absorption near the edge was often only half the measured."}, "notes": ["The onsets share the error of HSE06's gap. In our tests on 150 semiconductors to which it gave 1 to 4 eV, HSE06 missed the measured gap by 0.3 eV on average, and was up to about 1 eV too narrow in ionic ones."], "caution": "Some of these results are doubtful; see the notes after them.", "structure": {"cell": {"a": 6.803, "b": 4.612, "c": 7.158, "beta": 91.1}, "sites": [["Cs", "1a", 0, 0, 0], ["Cs", "1b", 0.1928, 0.5, 0.4687], ["Na", "1a", 0.4798, 0, 0.7888], ["Li", "1a", 0.5384, 0, 0.1858], ["Li", "1b", 0.6843, 0.5, 0.3201], ["Li", "1b", 0.6988, 0.5, 0.6922], ["As", "1a", 0.7557, 0, 0.4941], ["As", "1b", 0.4801, 0.5, 0.0139]], "relaxed_in": "r²SCAN+rVV10", "starting_structure": "a calculated one from the Open Quantum Materials Database"}, "values": {"refractive_index_at_long_wavelengths": 2.45, "electronic_permittivity": 6.02, "refractive_index_at_589_nm": 2.96, "refractive_index_at_589_nm_by_polarisation": {"along b": 2.68, "perpendicular to the ab plane": 2.91, "along a": 3.27}, "birefringence_at_long_wavelengths": 0.151, "birefringence_at_589_nm": 0.583, "abbe_number": null, "onset_of_direct_absorption_at_1_per_μm_eV": 1.69, "onset_above_band_gap_eV": 0.48, "onset_of_direct_absorption_at_10_per_μm_eV": 2.32, "direct_absorption_at_589_nm_per_μm": 5.7, "efficiency_of_an_ideal_solar_cell_0.5_μm_thick_by_direct_absorption_percent": 23.3}, "ground_state": {"method": "r²SCAN+rVV10", "program": "dft", "energy_above_hull_meV_per_atom": 28, "magnetic_order": "none"}, "notes_on_the_results": {"notes": ["Every transition is moved up by 0.25 eV, which makes the least direct gap 1.21 eV, as in HSE06. That is also its band gap.", "The transition across r²SCAN+rVV10's least direct gap, at Γ, is weak: its Kane energy 2|p|²/m is 0.61 eV, as a mean over polarisations. The first transition at that point whose mean Kane energy is 1 eV or more lies 0.46 eV higher.", "Direct absorption that is under 1 per μm, but can still matter in a thick piece, begins at the least direct gap of 1.21 eV.", "Some polarisation reaches 1 per μm at 1.28 eV, and at 1.90 eV all of them do, a spread of 0.62 eV. The first polarisation lies along b and the last at 25° from a, 90° apart.", "Up to 8 eV, the mean ε₂, smoothed by 0.1 eV, has a peak of 8.9 at 4.1 eV.", "Light of 589 nm lies above the direct gap, so the index there is the real part of a complex one, which we haven't tested and which can change fast with the wavelength. The mean index rises by 0.1493 from 656 to 486 nm, for an Abbe number of 13.1, which doesn't count, since the crystal absorbs at or near those wavelengths.", "Sunlight (AM1.5G) offers 39.4 mA/cm² above the band gap of 1.21 eV, of which a film 500 nm thick on a mirror, with no reflection at its front, absorbs 27.8. With only the radiative loss of a perfect absorber with that gap, a film's efficiency would be 23.3%.", "The remaining notes are on the crystal's structure and ground state.", "At its size, the gap in r²SCAN+rVV10 is typically 20 to 40% too narrow, by our tests, and can be under half the real one."]}, "run_times": {"this_property": ["HSE06 single point with band energies (8 atoms, 64 k-points, bands at 2 k-points): 32 s on 16 vCPUs (Intel Xeon).", "r²SCAN+rVV10 single point with independent-particle optics (8 atoms, 144 k-points, 72-point k-mesh for the optics, 74 bands, k·p interpolation between the k-points): 51 s on 4 vCPUs (Intel Xeon).", "r²SCAN+rVV10 single point with independent-particle optics (8 atoms, 144 k-points, 1 k-point for the optics, 13 empty bands): 70 s on 4 vCPUs (Intel Xeon).", "Together these used 17 vCPU-minutes."]}}